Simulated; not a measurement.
{"formula": "Ca3Ga", "space_group": "P4_2/n", "property": "relaxed structure and formation energy", "method": {"name": "r²SCAN", "program": "dft", "known_error": "On alloys and other crystals with few anions or none in our tests, it missed measured formation enthalpies by 0.05 eV per atom and volumes by 1.5% on average. Its competing phases and elements may have used any of our builds. Put on one zero, their energies agreed within 0.13 meV per atom in nine of ten, but about one magnetic run in fifty ended in another state."}, "notes": ["A learned potential took the relaxation's first steps, and DFT finished it. No distortion of lower symmetry was looked for, except any that an order of spins or orbitals brings, so the crystal may be unstable against one.", "The hull is built from a list of measured and predicted phases of these elements, in the same method. Most of those were relaxed by a learned potential and then loosely by DFT, which in a few left the potential's cell as it was.", "The states at the Fermi level are averaged over about 0.1 eV.", "A label such as Ca1 counts that element's sites, in the structure's order.", "The formation energy is relative to fcc Ca and α-Ga."], "caution": "Some of these results are doubtful; see the notes after them.", "structure": {"origin_choice": 2, "cell": {"a": 12.828, "c": 6.406}, "sites": [["Ca", "8g", 0.0264, 0.5822, 0.2242], ["Ca", "8g", 0.1179, 0.208, 0.0235], ["Ca", "8g", 0.1323, 0.6654, 0.7176], ["Ga", "8g", 0.038, 0.2013, 0.5298]], "relaxed_in": "r²SCAN", "before_relaxation": {"source": "a calculated one from the Alexandria database", "space_group": "P4_2/n", "origin_choice": 2, "cell": {"a": 12.866, "c": 6.405}, "sites": [["Ca", "8g", 0.0275, 0.5801, 0.231], ["Ca", "8g", 0.1166, 0.2113, 0.0231], ["Ca", "8g", 0.1336, 0.6669, 0.7269], ["Ga", "8g", 0.0416, 0.2021, 0.5266]]}}, "values": {"formation_energy_eV_per_atom": -0.275, "energy_above_hull_meV_per_atom": 46, "cohesive_energy_eV_per_atom": 2.55, "band_gap_eV": 0.0, "states_at_fermi_level_per_eV_per_atom": 0.54, "unenhanced_sommerfeld_coefficient_mJ_per_K2_per_mol_of_atoms": 1.28, "density_g_per_cm3": 2.39, "volume_Å3_per_atom": 32.94, "magnetic_order": "ferromagnetic", "kind_of_order_is_decided_in_this_method": false, "net_moment_μB_per_formula_unit": 0.96, "dimensions_of_bonding": 3, "is_polar": false, "nearest_neighbours_Å": {"Ca–Ga": 3.17}, "neighbours": {"Ca1": "3 Ga (1 at 3.17, 1 at 3.23 and 1 at 3.30 Å) and 10 Ca at 3.60 to 4.17 Å", "Ca2": "4 Ga at 3.20 to 3.45 Å and 8 Ca at 3.56 to 4.07 Å", "Ca3": "2 Ga at 3.19 and 3.20 Å (151° apart) and 12 Ca at 3.60 to 4.14 Å", "Ga": "9 Ca at 3.17 to 3.45 Å"}, "lowest_mixture_of_other_formulas": [{"formula": "Ca28Ga11", "space_group": "Imm2", "share_of_atoms": 0.886, "formation_energy_eV_per_atom": -0.362, "structure_is_from": "the Materials Project"}, {"formula": "Ca", "share_of_atoms": 0.114}], "energy_above_that_mixture_meV_per_atom": 46}, "notes_on_the_results": {"notes": ["Another structure of this formula, one built by analogy with a form of Ca₃Tl, in space group P6_3/mmc, lies 71 meV per atom above the crystal.", "The magnetic order is undecided, since the lowest states are too close to rank with confidence. DFT often gives a metal weak moments that the real one lacks, so this one's may not be real."]}, "run_times": {"relaxation_and_ground_state": ["The learned potential PET-MAD, first guess at the structure, which DFT may not use (32 atoms): 20 s on 4 vCPUs (Intel Xeon).", "r²SCAN single point (32 atoms, 8 k-points, spin-polarised): 83 s on 4 vCPUs (Intel Xeon).", "r²SCAN single point, 12 runs: from 16 s (32 atoms, 32 k-points, light settings) to 5.1 min (32 atoms, 80 k-points, spin-polarised) on 16 vCPUs (Intel Xeon), summing to 23 min.", "r²SCAN relaxation, 3 runs (32 atoms): from 49 s (32 k-points, 4 steps) to 2.6 min (80 k-points, spin-polarised, 3 steps) on 16 vCPUs (Intel Xeon), summing to 4.9 min.", "r²SCAN single point with band energies (32 atoms, 80 k-points, bands at 36 k-points, spin-polarised): 3.1 min on 16 vCPUs (Intel Xeon).", "Together these used 8.3 vCPU-hours."]}}